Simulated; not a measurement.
{"property": "core-level binding energies and their shifts (XPS)", "surface": "Si(100)-(2×1), with one OH and one H on each dimer, and every OH on the same side of the row", "species": "HfF4 (hafnium tetrafluoride), adsorbed whole. Its Hf is bonded to 2 O of the surface.", "structure_from": "r²SCAN+rVV10 in our DFT code relaxed it, after a search with a learned potential. It's the lowest structure found in which the adsorbate stays whole, and its reactions, which may lead lower, weren't searched for. In that functional it lies at -1.56 eV from the clean slab and the free adsorbate.", "series": ["Core levels after adsorption of compounds of Hf on Si(100)-(2×1), with one OH and one H on each dimer, and every OH on the same side of the row, changing the ligands", "Core levels after adsorption of the compounds MF4 on Si(100)-(2×1), with one OH and one H on each dimer, and every OH on the same side of the row, changing the central atom M", "Core levels after adsorption of HfF4 on Si(100), changing how the surface is ended"], "slab": "The slab was cut from the bulk crystal, with 7 atomic layers and an H-capped back. The lowest 2 layers and their H are held. The best arrangements from annealing with the learned potential PET-MAD-S were at most 0.01 eV lower in DFT. Here its cell has 56 Si, 24 H, 4 O, Hf and 4 F in all, on 1.18 nm², which makes 0.85 of the added species per nm². The clean face is metastable, as a rearranged form of a slab of 84 atoms lies about 0.8 eV lower in r²SCAN+rVV10.", "definition": "A binding energy is the energy that takes one electron out of that atom's core shell, with the other electrons relaxed and the nuclei held, as in the main line of an X-ray photoelectron spectrum (XPS). It counts from the clean face's vacuum level, with the substrate's own lines held where they are on the clean face, as spectra are aligned in practice. A measured spectrum counts from the sample's Fermi level, and so lies several eV lower, so it's the distances between the lines here, the substrate's included, that compare with one. A shift is this line less the other, so that a positive one is a higher binding energy. Its initial-state part is the change in the depth of the shell's Kohn–Sham level without a hole, and its final-state part is the rest, which is negative where the hole is better screened. Satellites, multiplets and vibrations are left out.", "method": "Plane-wave PAW DFT in VASP 6.6.1, in r²SCAN, HSE06 and PBEsol, all on that one structure, with a cutoff of 450 eV, real-space projectors, Gaussian smearing of 0.05 eV, a shifted 2×2 mesh, and the Coulomb kernel cut off across the vacuum. The PAW files are Si_GW, H, O, Hf_sv_GW and F. Each energy is the difference of two self-consistent total energies, with and without the hole (ΔSCF). The hole is spherical and has no spin, and the rest of the core is frozen. The runs have no spin. The electron leaves the slab. Our own classical correction turns the thin slab, with a hole in every cell, into a thick solid with one hole. It treats the hole as a charge in a layered dielectric (after Komsa and Pasquarello, Phys. Rev. Lett. 110, 095505, 2013), whose permittivity is the slab's own answer to a field in r²SCAN. With a hole the bands' fillings are held, with few or no empty bands, so VASP's warnings of too few bands and of their order are expected. The energy is minimised until a step gains under 3 meV, or for at most 16 steps (twice, if those still gain over 30), in PBEsol from the ground state's orbitals, and then in each other functional from the last one's. That aims at the state which grows out of the ground state, though where the hole pulls an empty level down, electrons can drift into it. HSE06 took one point of that mesh, plus r²SCAN's change from there to the whole mesh. Charges are Bader's, from critic2, and count the hole's own. They're only a rough guide to a shift, since a hole makes its atom's basin swell, and the border between two atoms of one element moves easily. So a species' gain of Bader electrons overstates what the hole draws from the slab, most of all where its atom is bonded to the surface. A bond here is a distance within about 0.4 Å of the sum of two covalent radii.", "scale": "The calculation gives only differences, so each functional is made to match one measured line of each element, which no shift depends on: Hf 4f7/2 at 14.2 eV from the Fermi level in hafnium (as given by the X-Ray Data Booklet), with HSE06 made to match r²SCAN on HfCl4 gas instead; F 1s at 694.31 eV in HF gas (as given by Beach, 1985); O 1s at 539.9 eV in H2O gas (as given by Ozaki et al., 2016); Si 2p3/2 at 107.1 eV in SiH4 gas (our estimate from the 107.3 eV that Ozaki et al., 2016 give for Si 2p, which we take for the doublet's centre). ", "known_errors": "Our lab check was on bare and ended faces of Si, Ge, diamond and SiC, small organic molecules on Si and Ge, and bare III–V faces. r²SCAN missed 31 measured shifts between two lines of one element in one sample by 0.12 eV on average, or 25% of their mean size (HSE06 by 0.12 eV and PBEsol by 0.14 eV), and by 0.6 at most, and had the right sign in 24 of the 25 of 0.2 eV or more. It missed 6 distances between lines of unlike elements by 0.17 eV on average, or 0.06% (HSE06 by 0.16 eV and PBEsol by 0.24 eV), and by 0.3 at most. In a change of those from one species or surface to another it missed by 0.23 eV, or 25% of the changes' mean size. That met our own marks. It had no case like this one, with such a species on this sort of substrate, so these values' errors may be larger. A transition metal's own line in a compound is less sure: r²SCAN missed 6 measured shifts of Ti, Cr, Fe and Co between gases by 0.45 eV on average, or 18% (HSE06 by 0.30 eV). The scale of Hf is set in a metallic crystal, and carries over to other materials less well. On such scales r²SCAN's binding energies of gases were off from measurements by -0.1 to +0.1 eV for Sn, -1.2 to -0.3 eV for Ti, -1.1 to -0.3 eV for Cr, +0.3 to +0.4 eV for Fe and +0.2 to +0.9 eV for Co (at most 0.3%), and no other element was tested. A distance between such a line and another element's has that error too, and shifts between like compounds should be surer. On the molecules by which we chose the PAW files, r²SCAN's shifts differed on average from those of all-electron PySCF, whose whole core relaxes, by 0.04 eV for Hf (2%; 3 molecules; 0.25 eV in the final-state part alone), 0.03 eV for F (3%; 8 molecules; 0.01 eV in the final-state part alone), 0.03 eV for O (2%; 8 molecules; 0.05 eV in the final-state part alone) and 0.18 eV for Si (7%; 6 molecules; 0.11 eV in the final-state part alone). In tests on a few insulators and semiconductors, a line moved by 0.03 eV on average and 0.16 at most with the holes twice as far apart, at the same coverage (21 holes, in PBEsol); by 0.03 eV on average and 0.10 at most with a thicker slab (9 holes, in PBEsol); by 0.01 eV on average and 0.08 at most with a finer k-mesh (15 holes, in PBEsol); by 0.03 eV on average and 0.13 at most with a cutoff of 600 eV and exact projectors (9 holes, in r²SCAN). No shift of a surface species from a free molecule was checked against measurements, and such a one also has the error of the face's vacuum level. The lines are for this coverage, and include the field of the species in the other cells. In three PBEsol tests outside metals, a quarter of the coverage moved a line by 0.14 to 0.37 eV, or 14 to 27% of the species' change to the vacuum level. A line also depends on its structure: bonds 0.02 Å shorter moved one molecule's Hf 4f by 0.22 eV.", "substrate": {"about": "Its own lines are of a hole on one atom near the clean slab's middle, which is only 6 Å under its outermost atoms, moved by their initial-state shifts to the mean of that element's atoms there.", "binding_energy_eV": {"Si 2p3/2": {"r²SCAN": 103.57, "HSE06": 103.68, "PBEsol": 103.71}}, "standard_deviation_of_those_atoms'_levels_in_r²SCAN_eV": {"Si": 0.15}, "electronic_permittivity_in_the_slab's_middle_in_r²SCAN": 11.2, "change_of_the_vacuum_level_from_the_clean_face's_in_r²SCAN_eV": 0.89}, "lines": [{"line": "Hf 4f7/2", "atom": "Hf1", "which_is": "Hf in HfF4, bonded to 4 F, and to 2 O of the surface", "atoms_like_it_with_itself": 1, "bond_lengths_ang": {"F": [1.9, 1.91, 1.94, 1.96], "surface O": [2.34, 2.36]}, "height_over_the_clean_face's_outermost_heavy_atom_ang": 1.1, "doubt": "Its energy was slow to settle, probably as electrons drifted into a level that the hole pulls down. So every functional's value may include some or all of that transfer, and a measured line may be split, or lie higher. ", "binding_energy_eV": {"r²SCAN": 21.87, "HSE06": 21.92, "PBEsol": 21.45}, "shifts": [{"from": "free HfF4's Hf bonded to 4 F", "eV": {"r²SCAN": -3.34, "HSE06": -3.36, "PBEsol": -3.41}, "initial-state_part_in_r²SCAN_eV": -1.47, "final-state_part_in_r²SCAN_eV": -1.87}], "in_r²SCAN": {"bader_charge_without_and_with_the_hole_e": [2.74, 2.99], "species'_gain_of_bader_electrons_with_the_hole": 0.23, "correction_for_the_hole's_images_already_included_eV": 2.97}}, {"line": "F 1s", "atom": "F2", "which_is": "F in HfF4, bonded to Hf", "atoms_like_it_with_itself": 4, "bond_lengths_ang": {"Hf": [1.9]}, "height_over_the_clean_face's_outermost_heavy_atom_ang": 1.9, "binding_energy_eV": {"r²SCAN": 689.41, "HSE06": 689.38, "PBEsol": 689.41}, "shifts": [{"from": "free HfF4's F bonded to Hf", "eV": {"r²SCAN": -3.18, "HSE06": -3.22, "PBEsol": -3.21}, "initial-state_part_in_r²SCAN_eV": -1.75, "final-state_part_in_r²SCAN_eV": -1.43}], "in_r²SCAN": {"bader_charge_without_and_with_the_hole_e": [-0.69, 0.06], "species'_gain_of_bader_electrons_with_the_hole": 0.12, "range_of_the_like_atoms'_initial-state_shifts_from_this_one_eV": [-0.15, 0.15], "correction_for_the_hole's_images_already_included_eV": 3.15}}, {"line": "O 1s", "atom": "O3", "which_is": "surface O bonded to H and Si, and to Hf of the species", "atoms_like_it_with_itself": 2, "bond_lengths_ang": {"H": [0.97], "Si": [1.71], "species Hf": [2.36]}, "height_over_the_clean_face's_outermost_heavy_atom_ang": 0.0, "binding_energy_eV": {"r²SCAN": 537.46, "HSE06": 537.45, "PBEsol": 537.37}, "in_r²SCAN": {"bader_charge_without_and_with_the_hole_e": [-1.44, -0.94], "range_of_the_like_atoms'_initial-state_shifts_from_this_one_eV": [0.0, 0.05], "correction_for_the_hole's_images_already_included_eV": 2.66}}], "agreement_of_the_functionals": {"shifts_whose_sign_they_agree_on": 2, "shifts_whose_sign_they_disagree_on": 0, "their_mean_span": "0.05 eV, or 1% of the shifts' mean size"}, "clean_face's_top_atoms'_binding_energies_in_r²SCAN_eV": ["O bonded to H and Si, 0.0 Å deep: 536.60"], "structure": {"about": "In Å, with z along the outward normal. The atoms with lines are numbered, and the rest of the species and the slab's nearest atoms follow.", "cell_ang": [[10.872, 0.0, 0.0], [0.0, 10.872, 0.0], [0.0, 0.0, 23.0]], "atoms": ["Hf1 0.00 0.00 0.00", "F2 -1.69 -0.24 0.83", "O3 2.04 0.44 -1.12", "F 1.09 -1.25 1.01", "F -0.64 0.45 -1.80", "F 0.49 1.68 0.76", "H 2.59 1.02 -0.57", "Si 2.62 0.09 -2.69", "H 0.25 -2.65 -0.41", "O -0.20 -2.09 -1.05", "Si 0.84 -0.80 -3.92", "H -3.47 0.78 -1.22", "Si -2.02 2.05 -3.84", "H -0.73 3.48 -1.22", "Si -0.02 -2.60 -2.68", "Si -0.61 0.64 -5.12", "Si -3.82 1.14 -2.62", "Si 4.34 -1.59 -2.64", "Si 3.54 1.92 -3.85", "Si -1.10 3.84 -2.62", "H 4.68 -1.95 -1.23"]}, "run_times": ["the ground state of a slab in VASP, in PBEsol and then r²SCAN, with its answer to a field (89 atoms): 566 s on 16 vCPUs (AMD EPYC).", "the ground state of a slab in VASP, in PBEsol and then r²SCAN and then HSE06 (89 atoms): 511 s on 16 vCPUs (AMD EPYC).", "a core hole of a slab in VASP, in PBEsol and then r²SCAN, 3 runs (89 atoms): 370 to 405 s each on 16 vCPUs (AMD EPYC, Intel Xeon).", "a core hole of a slab in VASP, in PBEsol and then r²SCAN and then HSE06, 3 runs (89 atoms): 403 to 538 s each on 16 vCPUs (AMD EPYC, Intel Xeon)."]}